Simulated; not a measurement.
{"material": "amorphous La₂O₃", "defect": "Se in place of O", "method": "These results are calculated by density functional theory, in the hybrid HSE06 unless a key names another functional. The film is modelled by 6 periodic cells, with no surface, which were chosen from 9 for a low energy and a wide gap. First the learned potential PET-MAD-S 1.6 quenched them from the melt at about 400 K/ps, with springs to keep hot anions from pairing. r²SCAN then aged each by keeping whichever of over 100 local disturbances lowered it, and r²SCAN+rVV10 relaxed it to zero stress. Plain r²SCAN then relaxed its atoms once more. Each site is a random O atom of a cell. The film only relaxes about the defect, and isn't melted or annealed with it, so an impurity that was there during growth may be bonded otherwise. Our plane-wave PAW DFT code relaxed each charge at fixed volume and spin, first in r²SCAN (500 eV) from distorted starts and from the neighbouring charges' structures, and then in HSE06 (450 eV) from the best of those, at Γ. Spin–orbit coupling and zero-point motion are left out. Charged cells have Kumagai and Oba's correction, and vertical levels that of Gake et al., both in our own code, with the film's dielectric constants from perturbation theory in r²SCAN, at Γ in one to three of its cells.", "known_error": "In our tests, mostly on vacancies, H and main-group guests in oxides and nitrides, a site's thermodynamic level in HSE06 moved by 0.05 eV in VASP at the same structures (root mean square), by 0.2 in a cell four times as large, and by 0.2 with 60% more starts, which moved a mean of six sites by 0.1. Most hardly moved, and a few by 1 eV or more. Those starts moved HSE06's vertical levels by 0.4 eV, and formation energies in both HSE06 and r²SCAN by 0.2, apart from two sites in Si₃N₄. Where we compared them, HSE06's gaps of such cells lay from about 1.5 eV under measured ones (SiO₂ and AlN) to about 1 over (Nb₂O₅), so whether a level near an edge is in a real film's gap isn't settled.", "check_against_measurements": "In HSE06, eleven vertical levels in amorphous oxides were 0.9 eV from measured absorption, photoemission and detrapping energies (root mean square), which misses our bar of 0.6, though an absorption also has the attraction that these leave out. The error in a change was 1.2 eV, against 2.1 for predicting none. HSE06's thermodynamic levels in two silicate glasses failed against redox potentials in melts: under 80% of pairs were in order, and changes were worse than predicting none. A melt compensates each charge and these cells don't, and the errors follow the defect's charge, by about 1 eV for each unit.", "definitions": "A level is the Fermi level at which two relaxed charges are equal in energy, whatever barrier lies between them. A vertical level keeps the atoms of its first charge, and has no attraction between electron and hole. Each method's edges are its own highest filled and lowest empty levels of the same cell with nothing added. They can be tail states, and they and the film's own traps can lie on the miscoordinated atoms that a fast quench leaves. U is the level at which a charge gains an electron less that at which it loses one. It is given only at sites where every carrier is on or beside the defect, so its mean needn't be the difference of the mean levels. A carrier counts as spread if under about half of it lies in a sphere of 15 atoms' volume. So small a cell can't hold a shallow, hydrogen-like state. A state with no unpaired electron is spin-restricted. Each method has its own state of each charge, which is the lowest that it found, except that one with a spread carrier has to be 0.7 eV lower to count, and one with a carrier trapped elsewhere 0.5 eV. Charges that weren't tried can be lower, as the film itself can trap further carriers. A bond is any contact within 0.45 Å of the covalent radii's sum that no third atom bridges at over 80°. Formation energies have the Fermi level at the method's own valence edge, and exchange atoms with trigonal Se and O₂ molecules. They leave out what the glass itself gained, where undoing the defect shows a gain.", "charges_tried": ["+2", "+1", "0", "−1"], "sites": 4, "further_sites_left_out_as_their_cells_began_to_crystallise_in_the_search": ["site 1 of 6", "site 4 of 6"], "levels": [{"charges": "+2/+1", "above_valence_edge_in_hse06_ev": {"mean": 2.32, "standard_deviation": 0.12, "sites": 4}, "below_conduction_edge_in_hse06_ev": {"mean": 2.38, "standard_deviation": 0.14, "sites": 4}, "above_valence_edge_by_site_in_hse06_ev": [2.33, 2.17, 2.48, 2.31], "above_valence_edge_in_r2scan_ev": {"mean": 1.46, "standard_deviation": 0.09, "sites": 4}}, {"charges": "+1/0", "above_valence_edge_in_hse06_ev": {"mean": 1.22, "standard_deviation": 0.08, "sites": 4}, "below_conduction_edge_in_hse06_ev": {"mean": 3.48, "standard_deviation": 0.07, "sites": 4}, "above_valence_edge_by_site_in_hse06_ev": [1.28, 1.14, 1.29, 1.19], "above_valence_edge_in_r2scan_ev": {"mean": 0.61, "standard_deviation": 0.17, "sites": 4}}, {"charges": "0/−1", "above_valence_edge_in_hse06_ev": {"mean": 4.14, "standard_deviation": 0.01, "sites": 4}, "below_conduction_edge_in_hse06_ev": {"mean": 0.56, "standard_deviation": 0.09, "sites": 4}, "above_valence_edge_by_site_in_hse06_ev": [4.13, 4.16, 4.15, 4.13], "above_valence_edge_in_r2scan_ev": {"mean": 3.35, "standard_deviation": 0.01, "sites": 4}, "notes_on_hse06": ["At all 4 sites a carrier lies mainly on the film's atoms beyond the defect's first neighbours at charge −1, in a trap that the film has anyway or that the defect made."]}, {"charges": "+2/0", "above_valence_edge_in_hse06_ev": {"mean": 1.77, "standard_deviation": 0.1, "sites": 4}, "below_conduction_edge_in_hse06_ev": {"mean": 2.93, "standard_deviation": 0.1, "sites": 4}, "above_valence_edge_by_site_in_hse06_ev": [1.8, 1.66, 1.89, 1.75], "above_valence_edge_in_r2scan_ev": {"mean": 1.04, "standard_deviation": 0.12, "sites": 4}}], "vertical_levels": [{"from_charge": "+2", "to_charge": "+1", "above_valence_edge_in_hse06_ev": {"mean": 4.34, "standard_deviation": 0.1, "sites": 4}, "below_conduction_edge_in_hse06_ev": {"mean": 0.36, "standard_deviation": 0.06, "sites": 4}, "above_valence_edge_by_site_in_hse06_ev": [4.45, 4.23, 4.39, 4.31]}, {"from_charge": "+1", "to_charge": "+2", "above_valence_edge_in_hse06_ev": {"mean": -0.02, "standard_deviation": 0.1, "sites": 4}, "below_conduction_edge_in_hse06_ev": {"mean": 4.72, "standard_deviation": 0.1, "sites": 4}, "above_valence_edge_by_site_in_hse06_ev": [0.09, -0.08, -0.12, 0.04], "notes_on_hse06": ["At 2 of the 4 sites it lies within the valence band."]}, {"from_charge": "+1", "to_charge": "0", "above_valence_edge_in_hse06_ev": {"mean": 2.83, "standard_deviation": 0.1, "sites": 4}, "below_conduction_edge_in_hse06_ev": {"mean": 1.88, "standard_deviation": 0.1, "sites": 4}, "above_valence_edge_by_site_in_hse06_ev": [2.94, 2.83, 2.69, 2.85]}, {"from_charge": "0", "to_charge": "+1", "above_valence_edge_in_hse06_ev": {"mean": 0.16, "standard_deviation": 0.15, "sites": 4}, "below_conduction_edge_in_hse06_ev": {"mean": 4.54, "standard_deviation": 0.15, "sites": 4}, "above_valence_edge_by_site_in_hse06_ev": [0.2, -0.02, 0.34, 0.13], "notes_on_hse06": ["At 1 of the 4 sites it lies within the valence band."]}], "u_by_charge_in_hse06_ev": {"+1": {"mean": -1.1, "standard_deviation": 0.07, "sites": 4}}, "states_in_hse06": [{"charge": "+2", "sites_by_where_its_carriers_lie": {"on or beside the defect": 4}, "sites_where_it_is_the_lowest_of_the_charges_tried_somewhere_in_the_gap": 4, "sites_by_unpaired_electrons": {"0": 4}, "sites_with_a_new_bond_between_anions": {"O–Se": 4}, "bonds_of_the_added_Se": {"La": {"mean_number": 4.0, "mean_length_angstrom": 3.16}, "O": {"mean_number": 1.0, "mean_length_angstrom": 1.84}}, "formation_energy_in_r2scan_ev": {"mean": 0.39, "standard_deviation": 0.73, "sites": 4}}, {"charge": "+1", "sites_by_where_its_carriers_lie": {"on or beside the defect": 4}, "sites_where_it_is_the_lowest_of_the_charges_tried_somewhere_in_the_gap": 0, "sites_by_unpaired_electrons": {"1": 4}, "sites_by_element_with_most_spin": {"Se": 3, "O": 1}, "spin_on_the_added_Se_where_the_state_has_unpaired_electrons": {"mean": 0.47, "standard_deviation": 0.05, "sites": 4}, "bonds_of_the_added_Se": {"La": {"mean_number": 5.0, "mean_length_angstrom": 3.13}}, "formation_energy_in_r2scan_ev": {"mean": 1.85, "standard_deviation": 0.7, "sites": 4}}, {"charge": "0", "sites_where_it_is_the_lowest_of_the_charges_tried_somewhere_in_the_gap": 4, "sites_by_unpaired_electrons": {"0": 4}, "bonds_of_the_added_Se": {"La": {"mean_number": 6.0, "mean_length_angstrom": 3.12}}, "formation_energy_in_r2scan_ev": {"mean": 2.46, "standard_deviation": 0.63, "sites": 4}}, {"charge": "−1", "sites_by_where_its_carriers_lie": {"some trapped elsewhere in the film": 4}, "sites_where_it_is_the_lowest_of_the_charges_tried_somewhere_in_the_gap": 4, "sites_by_unpaired_electrons": {"1": 4}, "sites_by_element_with_most_spin": {"La": 4}, "spin_on_the_added_Se_where_the_state_has_unpaired_electrons": {"mean": 0.0, "standard_deviation": 0.0, "sites": 4}, "bonds_of_the_added_Se": {"La": {"mean_number": 6.0, "mean_length_angstrom": 3.13}}, "formation_energy_in_r2scan_ev": {"mean": 5.81, "standard_deviation": 0.64, "sites": 4}}], "film": {"cells": 6, "atoms_in_a_cell": {"La": 42, "O": 63}, "atoms_of_all_its_cells_by_number_of_bonds_in_r2scan": {"La": {"5": 21, "6": 139, "7": 86, "8": 6}, "O": {"3": 15, "4": 277, "5": 82, "6": 4}}, "density_in_r2scan_rvv10_g_per_cm3": 6.2, "static_dielectric_constant_in_r2scan": 27.33, "electronic_dielectric_constant_in_r2scan": 4.31, "gap_in_hse06_ev": 4.76, "gap_in_r2scan_ev": 3.74, "cells_found_to_trap_one_hole_stably_with_nothing_added_in_hse06": "6 of 6", "level_of_that_hole_above_valence_edge_in_hse06_ev": {"mean": 0.87, "standard_deviation": 0.08, "sites": 6}, "cells_found_to_trap_one_electron_stably_with_nothing_added_in_hse06": "6 of 6", "level_of_that_electron_above_valence_edge_in_hse06_ev": {"mean": 4.09, "standard_deviation": 0.18, "sites": 6}}, "run_times": ["a batch of r²SCAN relaxations in our DFT code, 195 runs (105 atoms): 15 to 2,369 s each on 16 vCPUs (AMD EPYC, Intel Xeon).", "a batch of HSE06 relaxations in our DFT code, 48 runs (2 to 105 atoms): 22 to 1,182 s each on 16 vCPUs (AMD EPYC).", "a batch of HSE06 single points in our DFT code, 6 runs (105 atoms): 228 to 430 s each on 16 vCPUs (AMD EPYC)."]}